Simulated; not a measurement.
{"title": "Surface group's replacement, on hydroxylated rutile SnO₂(110), with 4.7 terminal OH and 4.7 bridging OH per nm²: EtOH replaces a surface OH with OEt, releasing H₂O", "sort": "surface group's replacement", "process": "Steps of this sort occur in a surface's treatment before or during atomic layer deposition. These molecules and this surface are one of many combinations that were calculated for comparison, and need not be a working process.", "equation": "OH* + EtOH → OEt* + H₂O", "notation": "A star marks what is bound to the surface.", "surface": "hydroxylated rutile SnO₂(110), with 4.7 terminal OH and 4.7 bridging OH per nm²", "molecules": ["EtOH, ethanol", "H₂O, water"], "series": [{"series": "on several surfaces: EtOH replaces a surface OH with OEt, releasing H₂O", "what_changes": "the surface", "here": "hydroxylated rutile SnO₂(110), with 4.7 terminal OH and 4.7 bridging OH per nm²"}, {"series": "on hydroxylated rutile SnO₂(110), with 4.7 terminal OH and 4.7 bridging OH per nm²: HY replaces a surface OH with Y, releasing H₂O", "what_changes": "the molecule HY", "here": "EtOH"}], "method": {"slab": "The slab was cut from the bulk crystal, with 4 trilayers, of which the lowest 2 are held. Water was split on it, at places that were sought with the learned potential PET-MAD and ranked in r²SCAN+rVV10. Its back has the same ending, which is held too. The cell has r²SCAN+rVV10's own lattice constants. Binding on this face changes with the number of layers. On the bare slab, split water is bound about 0.1 eV (6%) more weakly than with five or six. For this record DFT relaxed all but the 90 held atoms of the slab's 180 (Sn₄₈H₂₄O₁₀₈), in a periodic cell of 11.71 by 11.71 Å at 70° (1.29 nm²) that is 32.5 Å high.", "dft": "Plane-wave PAW DFT in our DFT code, with a cutoff of 540 eV (around which the plane waves fade out), the Γ point alone, Gaussian smearing of 0.01 eV and a dipole correction. Each gas is one molecule in a box, at the same cutoff. Structures were converged on r²SCAN+rVV10's own forces, to 0.03 eV/Å unless a doubt says otherwise, by our optimiser, in which a learned potential only chooses the next point. Each energy is then a single point with a search for lower electronic states, magnetic ones included. The values in HSE06-D3(BJ), rev-vdW-DF2, RPBE and ωB97M-V are such single points on r²SCAN+rVV10's structures, and not those methods' own minima or saddles. RPBE has no dispersion term, so can put a state that dispersion binds, as it does a large adsorbed molecule, far too high.", "search": "Paths were searched with the potential PET-MAD (PET-MAD-S 1.6, learned from r²SCAN without spin), with D3(BJ) added. From 2 choices of reacting atoms it relaxed 223 poses with the bonds half made, tried to climb from 18 of them to saddles, and drove the bonds from 20 other starts, and found 5 paths, repeats included. The choices were of these sorts: in place of an OH bonded to one Sn, with the molecule's hydrogen going straight to the OH; in place of an OH bonded to one Sn, with the molecule's proton passed on by an OH bonded to two Sn. A second learned potential made 128 further searches for saddles and relaxed 200 poses of the adsorbed gas. 3 of the lowest paths were then tried in DFT. The record gives one that runs downhill from the gas if there is one, and otherwise the lowest, preferring those without side reactions. Each saddle has a negative curvature in DFT, and was followed down on both sides. A lower path, or another reaction altogether, may exist. Any barrier between the gas and the path's start wasn't searched for in DFT.", "zero_point_terms": "They are harmonic, from the vibrations of 17 atoms at and around the reacting bonds, with all the others held. Each is for r²SCAN+rVV10's own states, and needn't suit a method whose value is between others. None is given for a value whose free molecule isn't wholly among those atoms.", "warnings": "The optimiser's points go through the program's interface for dynamics, which can warn of a trajectory's energy whenever the search jumps to an unrelated structure. A real change of electronic state at a given structure shows against its single point, and is then listed as a doubt."}, "known_errors": ["This sort of step hasn't been checked against measurements. Where 17 of our saddles' energies from the gas were set against experiments, mostly for small molecules on silicon and metals, r²SCAN+rVV10 was off by 0.38 eV on average (70% of their mean size), and too low in 16. On the same structures the error was 0.30 eV (55%) in rev-vdW-DF2, 0.28 eV (51%) in RPBE.", "In 97 random steps of this kind, searched with one potential, a second search with twice the tries found a path more than 0.1 eV lower, or one with no barrier, in 16, where barriers averaged 0.9 eV. Three slower ones hadn't ended, and neither search can find a mechanism that wasn't among its routes.", "On our structures, mostly of non-metals, VASP's single points repeated 133 of r²SCAN+rVV10's barriers to 0.008 eV on average (1% of their mean size), and 159 reaction energies to 0.012 eV (1%). A finer k-mesh moved such values by under 0.01 eV on average (under 1%), and by 0.17 eV at most.", "Energies are electronic ones, extrapolated to no smearing, with no zero-point, thermal or entropy terms and no spin–orbit coupling. They hold for this slab and coverage, and the slab's size wasn't varied for this case."], "doubts": ["Some of these results are doubtful; see the notes after them."], "reacting_bonds": {"site_and_mechanism": "in place of an OH bonded to one Sn, with the molecule's proton passed on by an OH bonded to two Sn", "bonds_to_form": ["Sn144–O183", "H189–O161", "H167–O174"], "bonds_to_break": ["O183–H189", "O161–H167"], "bonds_free_to_break_or_stay": ["Sn144–O174"]}, "outcome": "Two saddles were found on the path.", "values": [{"quantity": "barrier", "definition": "The energy of saddle 1 less that of the path's start. It's the path's largest rise from a minimum to a later saddle.", "eV": {"r²SCAN+rVV10": 0.96, "HSE06-D3(BJ)": 0.96, "rev-vdW-DF2": 0.86, "RPBE": 0.89, "ωB97M-V": 0.98}, "agreement": "The slab's 4 methods with dispersion span 0.12 eV, or 12% of r²SCAN+rVV10's value.", "zero_point_term_to_add_eV": {"r²SCAN+rVV10": -0.02}}, {"quantity": "saddle's energy from the gas", "definition": "The energy of saddle 1 less that of the reactants apart. It's negative where the saddle lies below the gas's level.", "eV": {"r²SCAN+rVV10": 0.23, "HSE06-D3(BJ)": 0.21, "rev-vdW-DF2": 0.17, "RPBE": 0.77, "ωB97M-V": 0.3}, "agreement": "The slab's 4 methods with dispersion agree on the sign, and span 0.13 eV, or 57% of r²SCAN+rVV10's value. RPBE, without dispersion, has the same sign as r²SCAN+rVV10."}, {"quantity": "reverse barrier", "definition": "The energy of saddle 1 less that of the path's end. It's the largest such rise on the way back from the path's end.", "eV": {"r²SCAN+rVV10": 0.8, "HSE06-D3(BJ)": 0.77, "rev-vdW-DF2": 0.62, "RPBE": 0.43, "ωB97M-V": 0.82}, "agreement": "The slab's 4 methods with dispersion span 0.20 eV, or 25% of r²SCAN+rVV10's value.", "zero_point_term_to_add_eV": {"r²SCAN+rVV10": 0.04}}, {"quantity": "adsorption energy", "definition": "The energy of the path's start less that of the reactants apart. It's negative where the gas binds, before it reacts. Only places near the reacting sites were searched.", "eV": {"r²SCAN+rVV10": -0.73, "HSE06-D3(BJ)": -0.75, "rev-vdW-DF2": -0.7, "RPBE": -0.12, "ωB97M-V": -0.68}, "agreement": "The slab's 4 methods with dispersion agree on the sign, and span 0.07 eV, or 10% of r²SCAN+rVV10's value. RPBE, without dispersion, has the same sign as r²SCAN+rVV10."}, {"quantity": "reaction energy", "definition": "The energy of the products apart less that of the reactants apart. It's negative where the step releases energy. The surface after was relaxed from this path's end, and may not be in its lowest form.", "eV": {"r²SCAN+rVV10": 0.06, "HSE06-D3(BJ)": 0.03, "rev-vdW-DF2": 0.07, "RPBE": 0.45, "ωB97M-V": 0.03}, "agreement": "The slab's 4 methods with dispersion agree on the sign, and span 0.04 eV. RPBE, without dispersion, has the same sign as r²SCAN+rVV10."}, {"quantity": "reaction energy to the lowest product found", "definition": "The same equation's energy, to the lowest product of a separate search over sites and conformers, which a learned potential proposed and DFT relaxed. No path to that product was calculated. This case's series take this value. Its route or site, before it relaxed: in place of an OH bonded to one Sn, with the molecule's hydrogen going straight to the OH. In it Sn144 is bonded to O183, O126, O138, O135, O151 and O154; O183 is bonded to C182 and Sn144.", "eV": {"r²SCAN+rVV10": -0.05, "HSE06-D3(BJ)": -0.08, "rev-vdW-DF2": -0.05, "RPBE": 0.31, "ωB97M-V": -0.08}, "agreement": "The slab's 4 methods with dispersion agree on the sign, and span 0.03 eV. RPBE, without dispersion, has the opposite sign to r²SCAN+rVV10."}, {"quantity": "reaction energy before anything leaves", "definition": "The energy of the path's end less that of the reactants apart.", "eV": {"r²SCAN+rVV10": -0.57, "HSE06-D3(BJ)": -0.56, "rev-vdW-DF2": -0.45, "RPBE": 0.34, "ωB97M-V": -0.52}, "agreement": "The slab's 4 methods with dispersion agree on the sign, and span 0.12 eV, or 21% of r²SCAN+rVV10's value. RPBE, without dispersion, has the opposite sign to r²SCAN+rVV10."}, {"quantity": "desorption energy of what leaves", "definition": "The energy of the products apart less that of the path's end. It includes the surface's relaxation afterwards, and no barrier to it was searched for.", "eV": {"r²SCAN+rVV10": 0.63, "HSE06-D3(BJ)": 0.59, "rev-vdW-DF2": 0.52, "RPBE": 0.11, "ωB97M-V": 0.55}, "agreement": "The slab's 4 methods with dispersion agree on the sign, and span 0.11 eV, or 17% of r²SCAN+rVV10's value. RPBE, without dispersion, has the same sign as r²SCAN+rVV10.", "zero_point_term_to_add_eV": {"r²SCAN+rVV10": -0.08}}], "rate_constants": {"about": "log₁₀ of rates in s⁻¹ over one saddle at one site, by harmonic transition-state theory. Each takes its method's energies, and r²SCAN+rVV10's quantum vibrations of the atoms that the zero-point terms cover, with those under 50 cm⁻¹ raised to that. The spread is that of the methods with dispersion. It isn't the whole error, since tunnelling, other paths, anharmonic motion and the other atoms' entropy are left out. None is given where a barrier is too low for the theory, or from a molecule that the method binds by under 3kT. They haven't been checked against measurements, and aren't rates of growth or etching.", "tables": [{"of": "From the path's start over saddle 1. The molecule can desorb instead, so this doesn't rank gases by how readily they react.", "rates": [{"celsius": 100, "log10_per_second": {"r²SCAN+rVV10": 0.1, "HSE06-D3(BJ)": 0.2, "rev-vdW-DF2": 1.5, "RPBE": null, "ωB97M-V": -0.2}, "spread_in_decades": 1.7}, {"celsius": 200, "log10_per_second": {"r²SCAN+rVV10": 2.9, "HSE06-D3(BJ)": 2.9, "rev-vdW-DF2": 3.9, "RPBE": null, "ωB97M-V": 2.6}, "spread_in_decades": 1.3}, {"celsius": 300, "log10_per_second": {"r²SCAN+rVV10": 4.7, "HSE06-D3(BJ)": 4.7, "rev-vdW-DF2": 5.5, "RPBE": null, "ωB97M-V": 4.5}, "spread_in_decades": 1.0}, {"celsius": 400, "log10_per_second": {"r²SCAN+rVV10": 5.9, "HSE06-D3(BJ)": 5.9, "rev-vdW-DF2": 6.7, "RPBE": null, "ωB97M-V": 5.8}, "spread_in_decades": 0.9}]}, {"of": "Backwards from the path's end over saddle 1. The molecule can desorb instead, so this doesn't rank gases by how readily they react.", "rates": [{"celsius": 100, "log10_per_second": {"r²SCAN+rVV10": 1.1, "HSE06-D3(BJ)": 1.5, "rev-vdW-DF2": 3.6, "RPBE": null, "ωB97M-V": 0.8}, "spread_in_decades": 2.8}, {"celsius": 200, "log10_per_second": {"r²SCAN+rVV10": 3.5, "HSE06-D3(BJ)": 3.8, "rev-vdW-DF2": 5.5, "RPBE": null, "ωB97M-V": 3.3}, "spread_in_decades": 2.2}, {"celsius": 300, "log10_per_second": {"r²SCAN+rVV10": 5.1, "HSE06-D3(BJ)": 5.3, "rev-vdW-DF2": 6.7, "RPBE": null, "ωB97M-V": 4.9}, "spread_in_decades": 1.8}, {"celsius": 400, "log10_per_second": {"r²SCAN+rVV10": 6.2, "HSE06-D3(BJ)": 6.4, "rev-vdW-DF2": 7.6, "RPBE": null, "ωB97M-V": 6.0}, "spread_in_decades": 1.6}]}]}, "states": {"about": "All of these are r²SCAN+rVV10's, unless a key names another method. An atom's number is its place in the cell, and a bonded neighbour is any atom within about 1.3 times the sum of the covalent radii, which at a saddle can be a mere contact. Energies count from the surface before the step, with any arriving gas far away. An imaginary wavenumber is from DFT's curvature along a direction that the optimiser's model gave, so its size is a lower limit. Stiff vibrations are the harmonic ones above 1300 cm⁻¹, of the atoms around the reacting bonds alone. A slab's gap and edges are those of the whole thin slab at its k-points, surface states and underside included, so they aren't the material's own. Where a molecule has no bound empty level, its LUMO is a state of its box. The dipole is the whole cell's, and is positive where its positive end is on top.", "in_order": [{"state": "the surface before the step", "is": "a minimum", "lengths_Å": {"H167–O174": 1.73, "O161–H167": 1.0, "Sn144–O174": 2.02}, "stiff_vibrations_per_cm": [3004, 3735], "bonded_neighbours_Å": {"Sn144": "O174 2.02, O126 2.06, O138 2.07, O135 2.08, O151 2.09, O154 2.09", "O161": "H167 1.00, Sn150 2.10, Sn147 2.11", "H167": "O161 1.00", "O174": "H175 0.97, Sn144 2.02"}, "bader_charges_e": {"Sn144": 2.6, "O161": -1.27, "H167": 0.64, "O174": -1.24}, "gap_eV": {"r²SCAN+rVV10": 2.29, "HSE06-D3(BJ)": 3.39}, "band_edges_from_the_vacuum_eV": {"r²SCAN+rVV10": {"highest_filled": -7.49, "lowest_empty": -5.2}, "HSE06-D3(BJ)": {"highest_filled": -8.39, "lowest_empty": -5.0}}, "dipole_e_Å": -0.01}, {"state": "the arriving gas", "is": "a molecule of C₂H₆O", "lengths_Å": {"O183–H189": 0.96}, "stiff_vibrations_per_cm": [1436, 1521, 2968, 2996, 3831], "bonded_neighbours_Å": {"O183": "H189 0.96, C182 1.43", "H189": "O183 0.96"}, "bader_charges_e": {"O183": -1.11, "H189": 0.56}, "homo_lumo_gap_eV": {"r²SCAN+rVV10": 6.35, "HSE06-D3(BJ)": 6.97}}, {"state": "the path's start", "is": "a minimum", "energy_eV": -0.73, "lengths_Å": {"Sn144–O183": 4.1, "H189–O161": 3.9, "H167–O174": 1.78, "O183–H189": 0.98, "O161–H167": 1.0, "Sn144–O174": 2.04}, "stiff_vibrations_per_cm": [1375, 1467, 1509, 3006, 3063, 3132, 3383, 3601], "bonded_neighbours_Å": {"Sn144": "O174 2.04, O126 2.06, O138 2.06, O151 2.08, O135 2.08, O154 2.09", "O161": "H167 1.00, Sn147 2.11, Sn150 2.11", "H167": "O161 1.00", "O174": "H175 0.97, Sn144 2.04", "O183": "H189 0.98, C182 1.43", "H189": "O183 0.98"}, "bader_charges_e": {"Sn144": 2.6, "O161": -1.27, "H167": 0.64, "O174": -1.25, "O183": -1.18, "H189": 0.62, "sum over the atoms from the gas": 0.01}, "gap_eV": {"r²SCAN+rVV10": 1.45, "HSE06-D3(BJ)": 2.52}, "dipole_e_Å": -0.06}, {"state": "saddle 1", "is": "a saddle", "energy_eV": 0.23, "lengths_Å": {"Sn144–O183": 3.06, "H189–O161": 3.67, "H167–O174": 0.99, "O183–H189": 0.99, "O161–H167": 1.65, "Sn144–O174": 3.13}, "angles_deg": {"H189–O183–Sn144": 80, "O174–Sn144–O183": 48, "O183–H189–O161": 130, "H167–O161–H189": 25, "O161–H167–O174": 168, "Sn144–O174–H167": 85}, "imaginary_wavenumber_per_cm": 129, "bonded_neighbours_Å": {"Sn144": "O138 2.01, O126 2.02, O135 2.04, O151 2.05, O154 2.06", "O161": "Sn147 2.00, Sn150 2.00", "H167": "O174 0.99", "O174": "H175 0.98, H167 0.99", "O183": "H189 0.99, C182 1.43", "H189": "O183 0.99"}, "bader_charges_e": {"Sn144": 2.55, "O161": -1.26, "H167": 0.64, "O174": -1.28, "O183": -1.21, "H189": 0.64}, "gap_eV": {"r²SCAN+rVV10": 1.81, "HSE06-D3(BJ)": 2.83}, "dipole_e_Å": 0.04}, {"state": "intermediate 1", "is": "a minimum", "energy_eV": -0.55, "lengths_Å": {"Sn144–O183": 2.14, "H189–O161": 2.81, "H167–O174": 0.99, "O183–H189": 1.06, "O161–H167": 1.7, "Sn144–O174": 3.94}}, {"state": "saddle 2", "is": "a saddle", "energy_eV": -0.08, "lengths_Å": {"Sn144–O183": 2.09, "H189–O161": 1.25, "H167–O174": 0.96, "O183–H189": 1.19, "O161–H167": 3.56, "Sn144–O174": 5.2}, "angles_deg": {"H189–O183–Sn144": 103, "O174–Sn144–O183": 26, "O183–H189–O161": 167, "H167–O161–H189": 72, "O161–H167–O174": 100, "Sn144–O174–H167": 98}, "imaginary_wavenumber_per_cm": 579, "stiff_vibrations_per_cm": [1396, 1504, 1587, 1664, 2977, 3081, 3638, 3852], "bonded_neighbours_Å": {"Sn144": "O126 2.06, O135 2.06, O138 2.07, O151 2.08, O154 2.09, O183 2.09", "O161": "H189 1.25, Sn147 2.05, Sn150 2.05", "H167": "O174 0.96", "O174": "H167 0.96, H175 0.97", "O183": "H189 1.19, C182 1.44, Sn144 2.09", "H189": "O183 1.19, O161 1.25"}, "bader_charges_e": {"Sn144": 2.61, "O161": -1.26, "H167": 0.57, "O174": -1.18, "O183": -1.23, "H189": 0.64}, "gap_eV": {"r²SCAN+rVV10": 1.96, "HSE06-D3(BJ)": 3.1}, "dipole_e_Å": -0.11}, {"state": "the path's end", "is": "a minimum", "energy_eV": -0.57, "lengths_Å": {"Sn144–O183": 2.03, "H189–O161": 1.03, "H167–O174": 0.96, "O183–H189": 2.85, "O161–H167": 2.98, "Sn144–O174": 4.05}, "stiff_vibrations_per_cm": [1388, 1499, 1623, 2532, 2958, 2983, 3072, 3827], "bonded_neighbours_Å": {"Sn144": "O183 2.03, O135 2.06, O138 2.07, O126 2.09, O151 2.09, O154 2.09", "O161": "H189 1.03, Sn147 2.06, Sn150 2.07", "H167": "O174 0.96", "O174": "H167 0.96, H175 1.01", "O183": "C182 1.43, Sn144 2.03", "H189": "O161 1.03"}, "bader_charges_e": {"Sn144": 2.61, "O161": -1.31, "H167": 0.59, "O174": -1.21, "O183": -1.22, "H189": 0.67}, "gap_eV": {"r²SCAN+rVV10": 1.81, "HSE06-D3(BJ)": 2.84}, "dipole_e_Å": 0.06}, {"state": "the surface after the step", "is": "a minimum", "lengths_Å": {"Sn144–O183": 2.01, "H189–O161": 1.0, "O183–H189": 1.75}, "stiff_vibrations_per_cm": [1386, 1505, 2950, 2985, 3108], "bonded_neighbours_Å": {"Sn144": "O183 2.01, O126 2.07, O135 2.07, O138 2.08, O151 2.09, O154 2.10", "O161": "H189 1.00, Sn150 2.11, Sn147 2.11", "O183": "C182 1.43, Sn144 2.01", "H189": "O161 1.00"}, "bader_charges_e": {"Sn144": 2.6, "O161": -1.27, "O183": -1.22, "H189": 0.65}, "gap_eV": {"r²SCAN+rVV10": 1.61, "HSE06-D3(BJ)": 2.65}, "band_edges_from_the_vacuum_eV": {"r²SCAN+rVV10": {"highest_filled": -6.68, "lowest_empty": -5.07}, "HSE06-D3(BJ)": {"highest_filled": -7.52, "lowest_empty": -4.87}}, "dipole_e_Å": 0.09}, {"state": "the leaving gas", "is": "a molecule of H₂O", "lengths_Å": {"H167–O174": 0.96}, "stiff_vibrations_per_cm": [1642, 3809, 3912], "bonded_neighbours_Å": {"H167": "O174 0.96", "O174": "H167 0.96, H175 0.96"}, "bader_charges_e": {"H167": 0.57, "O174": -1.13}, "homo_lumo_gap_eV": {"r²SCAN+rVV10": 7.22, "HSE06-D3(BJ)": 7.97}}]}, "structures": {"about": "Positions in Å of the reacting groups and the atoms that hold them, with the vacuum along +z. The slab is periodic in its plane, so two bonded atoms may be printed a cell apart. The minima and saddles are r²SCAN+rVV10's.", "the path's start": "O126 5.99 8.19 16.45; O135 3.83 8.45 18.24; O138 6.46 10.28 18.33; Sn144 5.89 8.30 18.51; Sn147 2.68 10.13 18.43; Sn150 5.30 11.96 18.45; O151 5.35 6.29 18.64; O154 7.97 8.14 18.71; O161 4.07 10.91 19.80; H167 4.57 10.17 20.23; O174 5.48 8.66 20.47; H175 4.80 8.02 20.75; C181 7.26 6.64 22.90; C182 8.21 7.74 22.46; O183 7.51 8.96 22.22; H184 6.54 6.41 22.11; H185 6.72 6.93 23.80; H186 7.82 5.72 23.11; H187 8.94 7.96 23.24; H188 8.76 7.43 21.56; H189 6.73 8.76 21.66", "saddle 1": "O126 5.97 8.19 16.43; O135 3.90 8.44 18.40; O138 6.44 10.21 18.47; Sn144 5.94 8.26 18.44; Sn147 2.71 10.16 18.48; Sn150 5.25 11.93 18.53; O151 5.38 6.31 18.73; O154 7.98 8.11 18.58; O161 3.98 11.00 19.78; H167 4.34 9.74 20.79; O174 4.66 8.91 21.23; H175 4.00 8.20 21.11; C181 6.50 6.39 22.54; C182 7.58 7.40 22.22; O183 7.13 8.37 21.26; H184 6.14 5.91 21.63; H185 5.65 6.86 23.04; H186 6.89 5.61 23.21; H187 7.90 7.92 23.13; H188 8.45 6.92 21.78; H189 6.19 8.60 21.46", "saddle 2": "O126 5.99 8.18 16.45; O135 3.85 8.44 18.28; O138 6.48 10.28 18.26; Sn144 5.89 8.31 18.50; Sn147 2.70 10.14 18.47; Sn150 5.28 11.94 18.47; O151 5.36 6.31 18.70; O154 7.96 8.13 18.74; O161 4.11 10.86 19.78; H167 2.16 9.29 22.30; O174 2.82 8.69 22.67; H175 2.94 8.02 21.99; C181 5.99 7.15 22.00; C182 5.85 8.64 21.78; O183 5.43 8.94 20.44; H184 6.77 6.73 21.37; H185 5.05 6.65 21.79; H186 6.26 6.97 23.04; H187 5.09 9.06 22.44; H188 6.80 9.15 21.99; H189 4.77 9.91 20.25", "the path's end": "O126 5.98 8.19 16.48; O135 3.88 8.47 18.41; O138 6.44 10.26 18.34; Sn144 5.93 8.28 18.56; Sn147 2.67 10.13 18.44; Sn150 5.29 11.95 18.46; O151 5.35 6.27 18.65; O154 8.01 8.12 18.63; O161 3.95 11.07 19.76; H167 3.33 9.21 22.01; O174 4.12 9.74 21.89; H175 4.78 9.14 21.42; C181 5.90 6.57 22.07; C182 6.69 7.74 21.53; O183 5.94 8.51 20.58; H184 5.62 5.87 21.28; H185 4.98 6.91 22.56; H186 6.50 6.03 22.81; H187 6.94 8.42 22.35; H188 7.63 7.40 21.09; H189 4.04 10.63 20.68"}, "notes_on_the_results": {"doubts": ["Another proposed path, which might be lower, came to nothing in DFT. Its hardest step came after the ligand was freed."]}, "run_times": ["search for the step's paths with the learned potential PET-MAD and D3(BJ) (189 atoms): 13,071 s on 16 vCPUs (AMD EPYC).", "first guesses at the step's saddles with the learned potential PET-MAD and D3(BJ) (189 atoms): 799 s on 16 vCPUs (AMD EPYC).", "searches for saddles and their ends with a learned potential, and not DFT, 3 runs (189 atoms): 16 to 655 s each on one shared H100.", "turning groups about their bonds, with no energies: 3 s on 4 vCPUs (AMD EPYC).", "relaxations with a learned potential, and not DFT, 2 runs (186 to 189 atoms): 32 to 39 s each on one shared H100.", "checks of the proposed structures with the learned potential PET-MAD and D3(BJ), 2 runs (189 atoms): 51 to 738 s each on 8 vCPUs (AMD EPYC).", "r²SCAN+rVV10 relaxation in our DFT code, with the learned potential PET-MAD choosing the steps, 10 runs (180 to 189 atoms): 51 to 157 s each on 16 vCPUs (AMD EPYC, Intel Xeon).", "r²SCAN+rVV10 single point in our DFT code, with a search for lower electronic states, 15 runs (180 to 189 atoms): 71 to 424 s each on 16 vCPUs (AMD EPYC, AMD EPYC 9755, Intel Xeon, Intel Xeon 6975P-C).", "r²SCAN+rVV10 relaxation of a molecule in our DFT code, with the learned potential PET-MAD choosing the steps, 2 runs (3 to 9 atoms): 16 to 20 s each on 8 vCPUs (AMD EPYC).", "r²SCAN+rVV10 single point of a molecule in our DFT code, with a search for lower electronic states, 2 runs (3 to 9 atoms): 14 to 22 s each on 8 vCPUs (AMD EPYC).", "r²SCAN+rVV10 search for saddles and their ends in our DFT code, with the learned potential PET-MAD choosing the steps (189 atoms): 3,745 s on 16 vCPUs (AMD EPYC).", "search for the lowest product with the learned potential PET-MAD and D3(BJ) (189 atoms): 598 s on 16 vCPUs (Intel Xeon).", "rev-vdW-DF2 single point in our DFT code, with a search for lower electronic states, 2 runs (180 to 186 atoms): 87 to 128 s each on 16 vCPUs (AMD EPYC, Intel Xeon).", "RPBE single point in our DFT code, with a search for lower electronic states, 2 runs (180 to 186 atoms): 76 to 92 s each on 16 vCPUs (AMD EPYC, Intel Xeon).", "HSE06-D3(BJ) single point in our DFT code, with a search for lower electronic states (186 atoms): 20 s on one H100.", "ωB97M-V single point in our DFT code, with a search for lower electronic states, 2 runs (180 to 186 atoms): 34 to 42 s each on one H100.", "rev-vdW-DF2 single point of a molecule in our DFT code, with a search for lower electronic states, 2 runs (3 to 9 atoms): 9 to 15 s each on 8 vCPUs (AMD EPYC).", "RPBE single point of a molecule in our DFT code, with a search for lower electronic states, 2 runs (3 to 9 atoms): 6 to 9 s each on 8 vCPUs (AMD EPYC).", "HSE06-D3(BJ) single point of a molecule in our DFT code, with a search for lower electronic states, 2 runs (3 to 9 atoms): 12 to 23 s each on 8 vCPUs (AMD EPYC).", "ωB97M-V single point of a molecule in our DFT code, with a search for lower electronic states, 2 runs (3 to 9 atoms): 29 to 43 s each on 8 vCPUs (AMD EPYC).", "HSE06-D3(BJ) single point in our DFT code, with a search for lower electronic states (180 atoms): 20 s on one H200.", "rev-vdW-DF2 single points on 5 structures in our DFT code, with a search for lower electronic states (189 atoms): 492 s on 16 vCPUs (Intel Xeon).", "RPBE single points on 5 structures in our DFT code, with a search for lower electronic states (189 atoms): 423 s on 16 vCPUs (Intel Xeon).", "HSE06-D3(BJ) single points on 5 structures in our DFT code, with a search for lower electronic states (189 atoms): 92 s on one H100.", "ωB97M-V single points on 5 structures in our DFT code, with a search for lower electronic states (189 atoms): 173 s on one H100.", "r²SCAN+rVV10 force constants by finite differences in our DFT code, 6 runs (180 to 189 atoms): 1,226 to 2,859 s each on 16 vCPUs (AMD EPYC, Intel Xeon, Intel Xeon 6975P-C).", "r²SCAN+rVV10 force constants by finite differences in our DFT code, 2 runs (3 to 9 atoms): 39 to 89 s each on 8 vCPUs (AMD EPYC)."]}